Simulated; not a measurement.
{"series": "Se on O in SnO₂", "what_changes": "the dopant's concentration, and with it the shape of its ordered array", "about": "These values are gathered from the members' own records, and the series may have further members that aren't given here. A pair of members is compared in the methods that have both. The methods disagree on it if two put it in opposite orders, each by more than any stated margin, and it's otherwise too close to tell if one is within that margin. Signs are counted likewise. A percentage is null where the mean size is within the margin. Agreement between methods doesn't show that they're right.", "quantities": [{"quantity": "free electrons for each dopant, with holes negative", "methods_and_checks": ["Plane-wave PAW calculations in VASP 6.6.1 (our patched build) of ordered supercells with the undoped lattice, on r²SCAN's structures (with rVV10 in a layered host), with no spin–orbit coupling. Our own script unfolds their bands onto the host's."], "members": [{"member": "1.04% of the O sites (5.7×10²⁰ cm⁻³)", "note": "It lowers its site's symmetry to the point group m. Another site or form lies close, and the other methods might prefer it. In r²SCAN, TASK and LAK other states lie between the host's edges, so the cell's own gap is narrower.", "r²SCAN": 0.0, "TASK": 0.0, "LAK": 0.0}, {"member": "2.08% of the O sites (1.1×10²¹ cm⁻³)", "note": "It lowers its site's symmetry to the point group m. Another site or form lies close, and the other methods might prefer it. In HSE06, r²SCAN, TASK and LAK other states lie between the host's edges, so the cell's own gap is narrower.", "HSE06": 0.0, "r²SCAN": 0.0, "TASK": 0.0, "LAK": 0.0}, {"member": "3.12% of the O sites (1.7×10²¹ cm⁻³)", "note": "It lowers its site's symmetry to the point group m. Another site or form lies close, and the other methods might prefer it. In HSE06, r²SCAN, TASK and LAK other states lie between the host's edges, so the cell's own gap is narrower.", "HSE06": 0.0, "r²SCAN": 0.0, "TASK": 0.0, "LAK": 0.0}], "agreement": {"margin": 0.15, "all methods": {"on_each_member's_sign": {"agree": 0, "disagree": 0, "too_close_to_tell": 3}, "on_each_pair's_order": {"agree": 0, "disagree": 0, "too_close_to_tell": 3}}, "TASK against r²SCAN": {"on_each_member's_sign": {"agree": 0, "disagree": 0, "too_close_to_tell": 3}, "on_each_pair's_order": {"agree": 0, "disagree": 0, "too_close_to_tell": 3}, "mean_difference": 0.0, "mean_absolute_difference_as_percent_of_the_mean_size": null, "mean_absolute_difference_in_changes_between_members_as_percent_of_their_mean_size": null}, "LAK against r²SCAN": {"on_each_member's_sign": {"agree": 0, "disagree": 0, "too_close_to_tell": 3}, "on_each_pair's_order": {"agree": 0, "disagree": 0, "too_close_to_tell": 3}, "mean_difference": 0.0, "mean_absolute_difference_as_percent_of_the_mean_size": null, "mean_absolute_difference_in_changes_between_members_as_percent_of_their_mean_size": null}, "HSE06 against r²SCAN": {"on_each_member's_sign": {"agree": 0, "disagree": 0, "too_close_to_tell": 2}, "on_each_pair's_order": {"agree": 0, "disagree": 0, "too_close_to_tell": 1}, "mean_difference": 0.0, "mean_absolute_difference_as_percent_of_the_mean_size": null, "mean_absolute_difference_in_changes_between_members_as_percent_of_their_mean_size": null}}}, {"quantity": "the gap between the cell's own filled and empty bands, at the undoped lattice, in eV", "methods_and_checks": ["Plane-wave PAW calculations in VASP 6.6.1 (our patched build) of ordered supercells with the undoped lattice, on r²SCAN's structures (with rVV10 in a layered host), with no spin–orbit coupling. Our own script unfolds their bands onto the host's. It's over the k-points that were run, and counts the dopant's own bands. It's negative where they overlap, and isn't given where the carriers are clearly free or a band is partly filled."], "members": [{"member": "1.04% of the O sites (5.7×10²⁰ cm⁻³)", "note": "It lowers its site's symmetry to the point group m. Another site or form lies close, and the other methods might prefer it. In r²SCAN, TASK and LAK other states lie between the host's edges, so the cell's own gap is narrower.", "r²SCAN": 1.25, "TASK": 2.028, "LAK": 1.638}, {"member": "2.08% of the O sites (1.1×10²¹ cm⁻³)", "note": "It lowers its site's symmetry to the point group m. Another site or form lies close, and the other methods might prefer it. In HSE06, r²SCAN, TASK and LAK other states lie between the host's edges, so the cell's own gap is narrower.", "HSE06": 2.025, "r²SCAN": 1.325, "TASK": 2.099, "LAK": 1.721}, {"member": "3.12% of the O sites (1.7×10²¹ cm⁻³)", "note": "It lowers its site's symmetry to the point group m. Another site or form lies close, and the other methods might prefer it. In HSE06, r²SCAN, TASK and LAK other states lie between the host's edges, so the cell's own gap is narrower.", "HSE06": 2.032, "r²SCAN": 1.34, "TASK": 2.1, "LAK": 1.73}], "agreement": {"margin": 0.01, "all methods": {"on_each_member's_sign": {"agree": 3, "disagree": 0}, "on_each_pair's_order": {"agree": 2, "disagree": 0, "too_close_to_tell": 1}}, "TASK against r²SCAN": {"on_each_member's_sign": {"agree": 3, "disagree": 0}, "on_each_pair's_order": {"agree": 2, "disagree": 0, "too_close_to_tell": 1}, "mean_difference": 0.771, "mean_absolute_difference_as_percent_of_the_mean_size": 59.1, "mean_absolute_difference_in_changes_between_members_as_percent_of_their_mean_size": 20.0}, "LAK against r²SCAN": {"on_each_member's_sign": {"agree": 3, "disagree": 0}, "on_each_pair's_order": {"agree": 2, "disagree": 0, "too_close_to_tell": 1}, "mean_difference": 0.391, "mean_absolute_difference_as_percent_of_the_mean_size": 30.0, "mean_absolute_difference_in_changes_between_members_as_percent_of_their_mean_size": 8.9}, "HSE06 against r²SCAN": {"on_each_member's_sign": {"agree": 2, "disagree": 0}, "on_each_pair's_order": {"agree": 0, "disagree": 0, "too_close_to_tell": 1}, "mean_difference": 0.696, "mean_absolute_difference_as_percent_of_the_mean_size": 52.2, "mean_absolute_difference_in_changes_between_members_as_percent_of_their_mean_size": 53.3}}}, {"quantity": "the change in the gap between the host's band edges, at the undoped lattice, in eV", "methods_and_checks": ["Plane-wave PAW calculations in VASP 6.6.1 (our patched build) of ordered supercells with the undoped lattice, on r²SCAN's structures (with rVV10 in a layered host), with no spin–orbit coupling. Our own script unfolds their bands onto the host's. None of these functionals has the carriers' dynamical screening, which narrows a real doped crystal's gap, and only the hybrid has part of their exchange. The gap's narrowing by carriers missed our check: for Si in β-Ga₂O₃ and Zn in GaAs, HSE06 gave only about 12% of that inferred from measurements, and the meta-GGAs about 5%. For 11 isovalent dopants in tetrahedral hosts and In₂O₃, HSE06's change of gap, with the lattice free, always had the measured sign, and a median error of 0.02 eV, or 18% (15 to 34% in the meta-GGAs). It missed our check on the differences between one host's dopants. The array's shape matters. For 147 dopants in two shapes of cell, scaled to one concentration, r²SCAN's change of gap differed by a median of 0.012 eV (28% of it), and for one in ten by over 0.04 eV, or more than its own size. The edges are the host's own, at Γ and at Γ, and each is the mean of any states that the dopant splits, at one k-point of the cell. Its own states, a split-off one or another valley may lie further into the gap."], "members": [{"member": "1.04% of the O sites (5.7×10²⁰ cm⁻³)", "note": "It lowers its site's symmetry to the point group m. Another site or form lies close, and the other methods might prefer it. In r²SCAN, TASK and LAK other states lie between the host's edges, so the cell's own gap is narrower.", "r²SCAN": 0.099, "TASK": 0.088, "LAK": 0.099}, {"member": "2.08% of the O sites (1.1×10²¹ cm⁻³)", "note": "It lowers its site's symmetry to the point group m. Another site or form lies close, and the other methods might prefer it. In HSE06, r²SCAN, TASK and LAK other states lie between the host's edges, so the cell's own gap is narrower.", "HSE06": 0.191, "r²SCAN": 0.21, "TASK": 0.187, "LAK": 0.206}, {"member": "3.12% of the O sites (1.7×10²¹ cm⁻³)", "note": "It lowers its site's symmetry to the point group m. Another site or form lies close, and the other methods might prefer it. In HSE06, r²SCAN, TASK and LAK other states lie between the host's edges, so the cell's own gap is narrower.", "HSE06": 0.308, "r²SCAN": 0.331, "TASK": 0.292, "LAK": 0.325}], "agreement": {"margin": 0.01, "all methods": {"on_each_member's_sign": {"agree": 3, "disagree": 0}, "on_each_pair's_order": {"agree": 3, "disagree": 0}}, "TASK against r²SCAN": {"on_each_member's_sign": {"agree": 3, "disagree": 0}, "on_each_pair's_order": {"agree": 3, "disagree": 0}, "mean_difference": -0.0243, "mean_absolute_difference_as_percent_of_the_mean_size": 11.4, "mean_absolute_difference_in_changes_between_members_as_percent_of_their_mean_size": 12.1}, "LAK against r²SCAN": {"on_each_member's_sign": {"agree": 3, "disagree": 0}, "on_each_pair's_order": {"agree": 3, "disagree": 0}, "mean_difference": -0.00333, "mean_absolute_difference_as_percent_of_the_mean_size": 1.6, "mean_absolute_difference_in_changes_between_members_as_percent_of_their_mean_size": 2.6}, "HSE06 against r²SCAN": {"on_each_member's_sign": {"agree": 2, "disagree": 0}, "on_each_pair's_order": {"agree": 1, "disagree": 0}, "mean_difference": -0.021, "mean_absolute_difference_as_percent_of_the_mean_size": 7.8, "mean_absolute_difference_in_changes_between_members_as_percent_of_their_mean_size": 3.3}}}, {"quantity": "the change in the gap once the lattice is free, in eV", "methods_and_checks": ["Plane-wave PAW calculations in VASP 6.6.1 (our patched build) of ordered supercells with the undoped lattice, on r²SCAN's structures (with rVV10 in a layered host), with no spin–orbit coupling. Our own script unfolds their bands onto the host's. None of these functionals has the carriers' dynamical screening, which narrows a real doped crystal's gap, and only the hybrid has part of their exchange. The gap's narrowing by carriers missed our check: for Si in β-Ga₂O₃ and Zn in GaAs, HSE06 gave only about 12% of that inferred from measurements, and the meta-GGAs about 5%. For 11 isovalent dopants in tetrahedral hosts and In₂O₃, HSE06's change of gap, with the lattice free, always had the measured sign, and a median error of 0.02 eV, or 18% (15 to 34% in the meta-GGAs). It missed our check on the differences between one host's dopants. The array's shape matters. For 147 dopants in two shapes of cell, scaled to one concentration, r²SCAN's change of gap differed by a median of 0.012 eV (28% of it), and for one in ten by over 0.04 eV, or more than its own size. The edges are the host's own, at Γ and at Γ, and each is the mean of any states that the dopant splits, at one k-point of the cell. Its own states, a split-off one or another valley may lie further into the gap. To that is added the undoped host's change of gap, in r²SCAN, under the strain that would free the doped cell."], "members": [{"member": "1.04% of the O sites (5.7×10²⁰ cm⁻³)", "note": "It lowers its site's symmetry to the point group m. Another site or form lies close, and the other methods might prefer it. In r²SCAN, TASK and LAK other states lie between the host's edges, so the cell's own gap is narrower.", "r²SCAN": -0.01, "TASK": -0.021, "LAK": -0.01}, {"member": "2.08% of the O sites (1.1×10²¹ cm⁻³)", "note": "It lowers its site's symmetry to the point group m. Another site or form lies close, and the other methods might prefer it. In HSE06, r²SCAN, TASK and LAK other states lie between the host's edges, so the cell's own gap is narrower.", "HSE06": -0.024, "r²SCAN": -0.005, "TASK": -0.028, "LAK": -0.009}, {"member": "3.12% of the O sites (1.7×10²¹ cm⁻³)", "note": "It lowers its site's symmetry to the point group m. Another site or form lies close, and the other methods might prefer it. In HSE06, r²SCAN, TASK and LAK other states lie between the host's edges, so the cell's own gap is narrower.", "HSE06": -0.007, "r²SCAN": 0.016, "TASK": -0.023, "LAK": 0.01}], "agreement": {"margin": 0.01, "all methods": {"on_each_member's_sign": {"agree": 0, "disagree": 1, "too_close_to_tell": 2}, "on_each_pair's_order": {"agree": 0, "disagree": 0, "too_close_to_tell": 3}}, "TASK against r²SCAN": {"on_each_member's_sign": {"agree": 0, "disagree": 1, "too_close_to_tell": 2}, "on_each_pair's_order": {"agree": 0, "disagree": 0, "too_close_to_tell": 3}, "mean_difference": -0.0243, "mean_absolute_difference_as_percent_of_the_mean_size": 235.5, "mean_absolute_difference_in_changes_between_members_as_percent_of_their_mean_size": 107.7}, "LAK against r²SCAN": {"on_each_member's_sign": {"agree": 0, "disagree": 0, "too_close_to_tell": 3}, "on_each_pair's_order": {"agree": 2, "disagree": 0, "too_close_to_tell": 1}, "mean_difference": -0.00333, "mean_absolute_difference_as_percent_of_the_mean_size": 32.3, "mean_absolute_difference_in_changes_between_members_as_percent_of_their_mean_size": 23.1}, "HSE06 against r²SCAN": {"on_each_member's_sign": {"agree": 0, "disagree": 0, "too_close_to_tell": 2}, "on_each_pair's_order": {"agree": 1, "disagree": 0}, "mean_difference": -0.021, "mean_absolute_difference_as_percent_of_the_mean_size": 200.0, "mean_absolute_difference_in_changes_between_members_as_percent_of_their_mean_size": 19.0}}}, {"quantity": "the lattice's mean linear strain over the dopants' density, in Å³", "methods_and_checks": ["r²SCAN in VASP 6.6.1 (our patched build): the stress of an ordered supercell, relaxed at the undoped lattice, over the host's stiffness. Against measured lattices, for 17 dopants in Si, Ge, diamond, GaAs, GaSb and two oxides, the median error in the strain over the dopants' density was 0.25 Å³, or 9%, with every sign right, which passed our check. In those oxides, Nb's in SrTiO₃ was 1% too large, and Sn's in In₂O₃ 37% too small. It has no layered host."], "members": [{"member": "1.04% of the O sites (5.7×10²⁰ cm⁻³)", "note": "It lowers its site's symmetry to the point group m. Another site or form lies close, and the other methods might prefer it. In r²SCAN, TASK and LAK other states lie between the host's edges, so the cell's own gap is narrower.", "r²SCAN": 5.67}, {"member": "2.08% of the O sites (1.1×10²¹ cm⁻³)", "note": "It lowers its site's symmetry to the point group m. Another site or form lies close, and the other methods might prefer it. In HSE06, r²SCAN, TASK and LAK other states lie between the host's edges, so the cell's own gap is narrower.", "r²SCAN": 5.61}, {"member": "3.12% of the O sites (1.7×10²¹ cm⁻³)", "note": "It lowers its site's symmetry to the point group m. Another site or form lies close, and the other methods might prefer it. In HSE06, r²SCAN, TASK and LAK other states lie between the host's edges, so the cell's own gap is narrower.", "r²SCAN": 5.49}]}]}